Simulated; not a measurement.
{"formula": "Na2PtS2", "space_group": "Cmc2_1", "property": "electronic permittivity and Born charges", "method": {"name": "HSE06 perturbation theory, with the ions held, on the structure from r²SCAN", "program": "dft", "known_error": "In our tests of HSE06 on 19 crystals without moments, the electronic permittivity was typically 2% from the measured one, and at worst 35% too low."}, "notes": ["The indices and the reflectance, at normal incidence, hold well below the gap and above the vibrations, and the polarisability is by Clausius and Mossotti's relation. A single permittivity is a mean over directions, and the single index and the reflectance follow from the mean electronic permittivity. The principal indices are listed lowest first, and the birefringence is their spread.", "Tensors have x along a and y in the plane of a and b, and a Born tensor is that of the atom at its site's listed position, with a row for each direction of the field. An element's sites are numbered in the structure's order.", "The structure's stability wasn't tested in HSE06.", "The values leave out spin–orbit coupling.", "The remaining notes are on the crystal's structure and ground state.", "The gap in r²SCAN is typically 20 to 30% too narrow, by our tests."], "caution": "Some of these results are doubtful; see the notes after them.", "structure": {"cell": {"a": 3.56, "b": 10.368, "c": 10.844}, "sites": [["Na", "4a", 0, 0.0676, 0], ["Na", "4a", 0, 0.3282, 0.2156], ["Pt", "4a", 0, 0.3647, 0.8772], ["S", "4a", 0, 0.0506, 0.2593], ["S", "4a", 0, 0.2198, 0.4955]], "relaxed_in": "r²SCAN", "starting_structure": "a calculated one from the Materials Project"}, "values": {"electronic_permittivity": 5.31, "refractive_index": 2.3, "principal_refractive_indices": [1.996, 2.097, 2.746], "birefringence": 0.75, "reflectance_below_the_gap": 0.156, "electronic_polarisability_Å3_per_formula_unit": 14.1, "electronic_permittivity_tensor": [[7.54, 0, 0], [0, 3.98, 0], [0, 0, 4.4]], "born_charges_e": [{"site": "Na1", "mean": 1.16, "tensor": [[0.99, 0, 0], [0, 1.4, 0.27], [0, 0, 1.09]]}, {"site": "Na2", "mean": 1.29, "tensor": [[1.19, 0, 0], [0, 1.32, -0.18], [0, 0.07, 1.36]]}, {"site": "Pt", "mean": 0.53, "tensor": [[2.38, 0, 0], [0, -0.63, -0.57], [0, -0.55, -0.15]]}, {"site": "S1", "mean": -1.48, "tensor": [[-2.22, 0, 0], [0, -1.06, -0.04], [0, -0.18, -1.14]]}, {"site": "S2", "mean": -1.51, "tensor": [[-2.34, 0, 0], [0, -1.03, 0], [0, -0.15, -1.15]]}]}, "ground_state": {"method": "r²SCAN", "program": "dft", "energy_above_hull_meV_per_atom": 0, "magnetic_order": "none"}, "notes_on_the_results": {"notes": ["Where the gap without exact exchange is narrow or closed, as it is here, HSE06's electronic permittivity can be far off."]}, "run_times": {"this_property": ["HSE06 single point (10 atoms, 24 k-points): 23 s on 16 vCPUs (AMD EPYC).", "HSE06 DFPT permittivity and Born charges with their ground state (10 atoms, 24 k-points, further k-points of its own for the field's response): 69 s on 16 vCPUs (AMD EPYC).", "Together these used 25 vCPU-minutes."]}}